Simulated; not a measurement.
{"formula": "LaMnTeO6", "space_group": "C2/c", "property": "lattice thermal conductivity", "of": {"temperature_K": 300}, "method": {"name": "harmonic phonons by finite displacements in r²SCAN+U", "program": "Our DFT code for the forces and phonopy 4.13 for the interpolation, with our own scripts for the force constants and sums", "known_error": "In our tests of r²SCAN, 11 of 136 crystals with a measured structure had an imaginary mode, and in 7 crystals whose lowest mode was at 20i to 73i cm⁻¹, VASP's lay within 9 cm⁻¹ of it."}, "notes": ["Wavevectors q are in the reciprocal axes of the conventional cell. After ≡ comes the shortest equivalent one.", "The values leave out spin–orbit coupling.", "The remaining notes are on the crystal's structure and ground state.", "In our tests on oxides, the gap in r²SCAN with a U missed measured ones by 0.5 eV on average, and was about as often too wide as too narrow.", "r²SCAN+U can choose the wrong magnetic order, or give one to a crystal that really has none.", "With a U, an order of the d orbitals can distort a crystal far more than it really does."], "caution": "Some of these results are doubtful; see the notes after them.", "structure": {"cell": {"a": 5.342, "b": 8.825, "c": 10.396, "beta": 91.5}, "sites": [["La", "4a", 0, 0, 0], ["Mn", "4e", 0, 0.3284, 0.25], ["Te", "4e", 0, 0.6646, 0.25], ["O", "8f", 0.1253, 0.4956, 0.3534], ["O", "8f", 0.1617, 0.1962, 0.8628], ["O", "8f", 0.1936, 0.1766, 0.3478]], "relaxed_in": "r²SCAN+U (U = 1.7 eV on Mn)", "starting_structure": "a calculated one from the Open Quantum Materials Database"}, "values": {"conductivity_W_per_m_K": null}, "ground_state": {"method": "r²SCAN+U", "program": "our DFT code", "energy_above_hull_meV_per_atom": 0, "magnetic_order": "ferromagnetic", "kind_of_order_is_decided_in_this_method": false}, "notes_on_the_results": {"notes": ["No conductivity was calculated, since the Boltzmann equation needs every phonon to be real.", "There are imaginary modes at 1 of the 6 wavevectors that were calculated. The lowest calculated mode is 19i cm⁻¹ at the zone-boundary point q = (1, 0, 0) ≡ (0, 1, 0). It has 53% of its kinetic energy on La, 20% on O and 19% on Te. So the crystal would probably distort at 0 K, unless zero-point motion prevents it. Heat can make such a structure stable, which harmonic phonons can't show.", "Its d or f orbitals are ordered, and how its modes split depends on which of their states the search found.", "The remaining notes are on the crystal's structure and ground state.", "The crystal's relaxation began in space group P-31c with 18 atoms in the primitive cell, and didn't keep that symmetry.", "The magnetic order is undecided, since the lowest states are too close to rank with confidence.", "The gap depends on the order: in r²SCAN+U and on the same k-points, another state, with opposed spins and no net moment, has a gap that is 0.16 eV wider."]}, "run_times": {"this_property": ["Our DFT code, r²SCAN+U single point, 134 runs (spin-polarised): from 18 s (18 atoms, 128 k-points) to 3.5 min (36 atoms, 64 k-points) on 16 vCPUs, summing to 2.7 h.", "Our DFT code, PBEsol+U single point, 4 runs (18 atoms, spin-polarised): from 9 s (24 k-points, light settings) to 22 s (42 k-points) on 4 vCPUs (AMD EPYC), summing to 55 s.", "Our DFT code, PBEsol+U single point (18 atoms, 180 k-points, spin-polarised): 14 s on 16 vCPUs (AMD EPYC).", "Our DFT code, PBEsol+U search for the lowest filling of the orbitals, 2 runs (18 atoms, 12 k-points, spin-polarised, light settings): 8 to 20 s each on 4 vCPUs (AMD EPYC).", "Our DFT code, PBEsol+U relaxation (18 atoms, 42 k-points, spin-polarised, 8 steps): 21 s on 16 vCPUs (AMD EPYC).", "Our DFT code, PBEsol+U single point with band energies, 2 runs (18 atoms, 180 k-points, spin-polarised): 16 s (bands at 10 k-points) and 24 s (bands at 94 k-points) on 16 vCPUs (AMD EPYC).", "Our DFT code, PBEsol+U DFPT permittivity and Born charges with their ground state (18 atoms, 108 k-points, further k-points of its own for the field's response, spin-polarised): 62 s on 16 vCPUs (AMD EPYC).", "phonopy, phonon spectrum and thermal properties from given force constants (18 atoms): 5 s on 4 vCPUs (AMD EPYC).", "phonopy, phonon density of states from given force constants (18 atoms): 2 s on 4 vCPUs (AMD EPYC).", "Together these used 44 vCPU-hours."]}}